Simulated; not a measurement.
{"formula": "Zr5Ru4Al", "space_group": "P4/mmm", "property": "electric field gradients and quadrupole couplings", "method": {"name": "r²SCAN", "program": "dft", "known_error": "In our tests on 74 crystals, 83 quadrupole couplings of various elements lay typically 10% from the measured ones, and within 25% four times in five, though small ones can be far off."}, "notes": ["The gradients are for atoms at rest. Vzz is the tensor's principal value of largest size. A coupling is the size of eQVzz/h, for the isotope's tabulated quadrupole moment Q (Stone, IAEA, INDC(NDS)-0833, 2021). A site's number counts its element's sites in the structure's order."], "caution": "Some of these results are doubtful; see the notes after them.", "values": {"sites": {"Zr1": {"Vzz_1e21_V_per_m2": null}, "Zr2": {"Vzz_1e21_V_per_m2": -0.93, "asymmetry": 0.0, "isotope": "91Zr", "quadrupole_coupling_size_MHz": 3.97, "highest_NQR_line_MHz": 1.19}, "Zr3": {"Vzz_1e21_V_per_m2": 0.93, "asymmetry": 0.0, "isotope": "91Zr", "quadrupole_coupling_size_MHz": 3.94, "highest_NQR_line_MHz": 1.18}, "Ru1": {"Vzz_1e21_V_per_m2": 0.36, "asymmetry": 0.0, "isotope": "101Ru", "quadrupole_coupling_size_MHz": 4.02, "highest_NQR_line_MHz": 1.21}, "Ru2": {"Vzz_1e21_V_per_m2": 1.32, "asymmetry": 0.0, "isotope": "101Ru", "quadrupole_coupling_size_MHz": 14.7, "highest_NQR_line_MHz": 4.41}, "Al": {"Vzz_1e21_V_per_m2": -0.6, "asymmetry": 0.0, "Vzz_axis": "along c", "isotope": "27Al", "quadrupole_coupling_size_MHz": 2.14, "highest_NQR_line_MHz": 0.641}}}, "structure": {"cell": {"a": 3.26, "c": 16.661}, "sites": [["Zr", "1a", 0, 0, 0], ["Zr", "2g", 0, 0, 0.1951], ["Zr", "2g", 0, 0, 0.3889], ["Ru", "2h", 0.5, 0.5, 0.0974], ["Ru", "2h", 0.5, 0.5, 0.2924], ["Al", "1d", 0.5, 0.5, 0.5]], "relaxed_in": "r²SCAN", "starting_structure": "a calculated one from the Alexandria database"}, "ground_state": {"method": "r²SCAN", "program": "dft", "energy_above_hull_meV_per_atom": 53, "magnetic_order": "none"}, "notes_on_the_results": {"notes": ["In 10²¹ V/m², Vzz comes out as +0.01 (asymmetry 0.00) at Zr1. That isn't given as a value, since it changes much with the k-points.", "By Löwdin's projections, Al's p orbital along the axis of Vzz holds 0.88 electrons, and the two across it 0.80 each on average. These counts move charge from anions to cations, so they compare only between sites with like neighbours, and to about 0.03 electron. In our tests an imbalance of under 0.2 electron followed the gradient poorly.", "At Zr2, Zr3, Ru1 and Ru2, a coarser mesh of k-points may change the gradient by up to a quarter, or by 0.04 × 10²¹ V/m² where it is small."]}, "run_times": {"this_property": ["r²SCAN single point with electric field gradients, 2 runs (10 atoms): 9 s (1,176 k-points) and 24 s (2,352 k-points) on 16 vCPUs.", "r²SCAN single point (10 atoms, 484 k-points): 25 s on 4 vCPUs (AMD EPYC).", "Together these used 10 vCPU-minutes."]}}